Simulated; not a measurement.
{"material": "amorphous SiO₂/largely crystalline HfO₂ with an oxide layer of 50% Ga and 50% Sn, at 3.6×10¹⁴ cations/cm²", "family": "thinner and thicker dipole layers between amorphous silica and largely crystalline hafnia", "design": {"dopant": "Sn", "codopant": "Ga", "share": 50, "cations": 4}, "added_cations_1e14_per_cm2": {"Ga": 1.81, "Sn": 1.81}, "method": "Learned potentials made this structure. NEP89 quenched the two films, and PET-MAD relaxed them, and then, with every mass set to 25 u, melted the middle of the stack at 5000 K, held it at 3200 K for 4.5 ps, cooled it to 1400 K in 9 ps and then to 100 K, and relaxed it. r²SCAN at 500 eV (PAW, Γ point, dipole correction) then relaxed it for up to 12 steps, towards 0.12 eV/Å. Atoms tagged 0 stayed where the potentials put them, and those tagged 2 moved as one body. The undoped stacks' and crystalline oxides' values were calculated beforehand in the DFT code, with the same PAW files. A threshold shift is the vacuum step of a blank, which is the same stack with a layer of HfO₂, less this stack's. The blank's layer has as many cations as this one. What HSE06 adds to the blank is taken from a blank with eight. No cell was tested for whether bonds still join the silica to the hafnia.", "check_against_measurements": "At this dose the method failed its check. With La, Al and Y, mean shifts from the blank were 0.165 V off, where predicting no shift gives 0.166, though the three came out in the measured order. From the stack with no layer, which wasn't the check's zero, they were 0.05 V off. The measured values were interpolated or scaled from other doses, and the other elements and quantities are unchecked at this one. No measured shift was compared for Ga. No measured shift was compared for Sn.", "limits": "There is no silicon channel, gate metal or fixed charge, and the layer was put at the interface by hand. The potentials have no explicit long-range electrostatics. PET-MAD's energies favour large dipoles more than r²SCAN's do, so it probably exaggerates differences between layers. The slab's free faces can set its gap. The melt's height is fixed by an assumed volume for each oxide, which the added thickness mostly repeats.", "note": "This is one small glass. Its step scatters from glass to glass by 0.6 to 1.2 V, depending on the layer, so only the mean of many is a prediction. A state's shares are as the DFT code divides it among the atoms, and another division would give other shares.", "zero_of_the_shifts": "The blank only adds HfO₂ to HfO₂, which should shift nothing, yet its vacuum step lies 0.21 ± 0.05 V from that of the stack with no layer, for an unknown cause. So the zero of these shifts is unsure by about that much, and those from the blank were mostly more negative than the measured ones.", "threshold_shift_of_all_cells_V": {"mean": 0.028, "standard_error": 0.079, "cells": 119, "mean_from_the_stack_with_no_layer": 0.277}, "r2SCAN": {"vacuum_step_hafnia_less_silica_eV": -1.592, "slab_gap_eV": 3.198, "highest_filled_state_shares": {"Si": 0.0, "O": 0.95, "Hf": 0.04, "Ga": 0.0, "Sn": 0.0}, "lowest_empty_state_shares": {"Si": 0.04, "O": 0.54, "Hf": 0.06, "Ga": 0.01, "Sn": 0.35}, "threshold_shift_V": 0.19, "largest_force_left_eV_per_angstrom": 0.062, "dopants": {"Ga": {"effective_coordination_number": 4.33, "oxygen_bond_angstrom": 1.887, "share_of_its_oxygens_on_Si": 0.33, "share_of_its_oxygens_on_Hf": 0.67}, "Sn": {"effective_coordination_number": 4.6, "oxygen_bond_angstrom": 2.012, "share_of_its_oxygens_on_Si": 0.44, "share_of_its_oxygens_on_Hf": 0.56}}, "Si_O_Si_bridges": 43, "oxygens_on_one_Si": 9, "O_O_bonds": 0}, "structure_from_the_learned_potentials": {"cell_angstrom": [10.5, 10.5, 28.0], "elements": "Si O O Si Si Si Si O O Si Si O Si O O O O O O Si O O Si O O O O Si O Si O Si O O O O O O Si O O O Si O Si O Si Si O Si O Si Si O O Si O O O O O O O Si O Si O O O O O O O O O Hf Hf Hf O O O Hf O Hf O Hf O Hf Hf Hf O O O Hf O O Hf Hf O O Hf Hf O O O Hf O O Hf O O Hf O O O O O Hf Hf O O Hf O O Hf O O Hf Hf O O O O O O O O O O O Hf O O O O Ga O O Sn Ga Sn O O O O", "tags": "00011000001101010111011001100101111101110100111110001101111001001010101012121222221222212211211211212121112211121121212211221222211121121121112211111111111", "positions_angstrom": [[0.76, 0.581, 6.06], [4.452, 4.374, 8.226], [8.65, 3.185, 6.949], [3.445, 3.51, 12.254], [9.443, 4.623, 10.74], [4.683, 7.5, 6.759], [5.706, 1.906, 6.152], [0.191, 9.733, 6.766], [2.17, 0.05, 5.407], [8.631, 1.666, 6.36], [7.399, 6.857, 10.897], [4.697, 7.838, 10.559], [9.533, 9.768, 7.909], [0.524, 6.271, 13.491], [4.379, 6.017, 6.146], [0.471, 4.786, 11.249], [1.183, 1.844, 6.985], [1.013, 1.14, 10.16], [8.8, 6.096, 11.086], [8.174, 2.041, 12.219], [5.341, 3.475, 5.888], [5.62, 10.129, 9.565], [6.273, 6.302, 13.79], [3.704, 10.429, 7.662], [3.813, 7.754, 8.115], [5.434, 9.696, 12.278], [2.157, 8.223, 13.009], [9.352, 4.511, 7.553], [2.787, 3.875, 6.249], [0.998, 7.704, 14.044], [4.206, 8.718, 5.769], [0.989, 4.893, 12.776], [9.955, 9.808, 9.431], [6.659, 7.548, 14.664], [8.555, 1.91, 13.81], [8.569, 3.502, 11.538], [7.197, 1.58, 5.61], [7.236, 8.465, 10.972], [3.316, 4.32, 9.378], [6.516, 6.286, 12.211], [8.646, 0.603, 7.602], [4.037, 3.889, 10.784], [1.56, 3.396, 7.196], [2.054, 3.38, 8.742], [3.416, 7.392, 9.641], [9.797, 2.192, 16.424], [1.929, 9.039, 11.63], [2.514, 1.2, 10.736], [2.139, 8.175, 10.275], [7.62, 7.162, 7.908], [9.89, 1.242, 5.367], [4.726, 0.668, 8.692], [5.724, 9.103, 10.833], [2.452, 2.285, 11.916], [8.622, 8.436, 7.905], [10.298, 0.195, 10.71], [7.019, 6.592, 9.331], [3.736, 1.464, 9.708], [2.926, 10.306, 11.468], [9.582, 4.357, 9.149], [0.354, 4.46, 6.917], [0.43, 9.625, 11.746], [4.675, 0.869, 5.432], [4.265, 4.461, 6.601], [9.069, 0.973, 11.353], [3.661, 10.243, 6.037], [2.902, 5.86, 9.66], [8.454, 5.859, 7.324], [1.75, 7.714, 15.534], [5.608, 1.663, 7.769], [1.862, 4.959, 15.66], [6.298, 7.531, 7.021], [2.71, 5.711, 18.141], [6.613, 1.606, 22.631], [10.289, 1.523, 18.974], [5.175, 1.604, 21.105], [0.718, 3.38, 15.403], [10.431, 5.1, 21.101], [6.288, 10.353, 20.818], [9.058, 5.099, 22.569], [3.762, 6.86, 20.626], [10.425, 1.604, 21.102], [5.154, 10.044, 16.773], [5.173, 8.606, 21.111], [3.76, 10.358, 20.623], [7.761, 10.353, 22.203], [9.02, 3.344, 20.618], [0.919, 5.952, 17.03], [7.763, 6.852, 22.204], [7.764, 3.349, 22.201], [7.927, 9.899, 15.812], [10.225, 8.665, 14.232], [3.802, 8.61, 22.583], [3.212, 3.584, 18.44], [6.527, 6.772, 17.68], [9.013, 6.854, 20.619], [4.165, 0.042, 18.483], [8.948, 10.31, 18.57], [1.361, 8.605, 22.63], [1.274, 3.386, 17.802], [2.511, 6.854, 22.208], [6.417, 3.274, 18.096], [6.296, 3.353, 20.81], [3.692, 10.337, 14.267], [4.398, 2.844, 13.421], [9.588, 3.48, 18.183], [1.047, 3.352, 20.81], [6.619, 5.1, 22.631], [7.954, 1.543, 15.653], [5.61, 5.045, 14.413], [7.604, 8.858, 18.209], [2.512, 3.352, 22.204], [2.534, 9.931, 17.343], [9.931, 8.547, 19.102], [1.04, 6.854, 20.817], [4.778, 8.612, 19.023], [1.038, 10.355, 20.817], [8.554, 6.872, 18.527], [2.508, 10.355, 22.207], [9.054, 8.604, 22.574], [10.297, 5.404, 18.882], [6.427, 8.511, 16.542], [3.804, 1.605, 22.58], [3.769, 3.351, 20.622], [4.503, 6.725, 18.324], [6.288, 6.855, 20.82], [1.367, 5.102, 22.63], [10.425, 8.605, 21.103], [5.18, 5.102, 21.106], [9.944, 4.653, 16.492], [7.828, 1.691, 18.013], [9.609, 7.262, 16.813], [9.01, 10.355, 20.616], [4.523, 3.396, 16.897], [1.828, 1.754, 15.665], [6.614, 8.603, 22.633], [6.595, 1.721, 12.09], [2.763, 1.568, 18.624], [1.361, 1.608, 22.632], [5.264, 1.712, 18.985], [1.204, 1.113, 17.376], [7.017, 3.337, 16.174], [3.807, 5.103, 22.575], [9.054, 1.599, 22.576], [2.622, 4.786, 12.799], [9.567, 8.905, 15.869], [10.282, 10.142, 17.042], [4.422, 7.594, 16.451], [5.175, 0.838, 13.284], [5.342, 3.344, 15.161], [3.324, 9.113, 15.702], [5.987, 1.526, 14.946], [5.049, 4.832, 18.985], [0.33, 3.645, 13.525], [7.882, 4.61, 18.5]]}, "structure_after_r2SCAN": {"cell_angstrom": [10.5, 10.5, 28.0], "elements": "Si O O Si Si Si Si O O Si Si O Si O O O O O O Si O O Si O O O O Si O Si O Si O O O O O O Si O O O Si O Si O Si Si O Si O Si Si O O Si O O O O O O O Si O Si O O O O O O O O O Hf Hf Hf O O O Hf O Hf O Hf O Hf Hf Hf O O O Hf O O Hf Hf O O Hf Hf O O O Hf O O Hf O O Hf O O O O O Hf Hf O O Hf O O Hf O O Hf Hf O O O O O O O O O O O Hf O O O O Ga O O Sn Ga Sn O O O O", "tags": "00011000001101010111011001100101111101110100111110001101111001001010101012121222221222212211211211212121112211121121212211221222211121121121112211111111111", "positions_angstrom": [[0.76, 0.581, 6.06], [4.452, 4.374, 8.226], [8.65, 3.185, 6.949], [3.558, 3.534, 12.228], [9.534, 4.707, 10.718], [4.683, 7.5, 6.759], [5.706, 1.906, 6.152], [0.191, 9.733, 6.766], [2.17, 0.05, 5.407], [8.631, 1.666, 6.36], [7.478, 6.913, 10.858], [4.718, 7.874, 10.571], [9.533, 9.768, 7.909], [0.702, 6.356, 13.464], [4.379, 6.017, 6.146], [0.571, 4.894, 11.198], [1.183, 1.844, 6.985], [1.084, 1.193, 10.16], [8.904, 6.194, 11.017], [8.314, 2.124, 12.174], [5.341, 3.475, 5.888], [5.634, 10.136, 9.54], [6.473, 6.384, 13.775], [3.704, 10.429, 7.662], [3.813, 7.754, 8.115], [5.566, 9.78, 12.253], [2.341, 8.275, 12.922], [9.352, 4.511, 7.553], [2.787, 3.875, 6.249], [1.225, 7.78, 13.997], [4.206, 8.718, 5.769], [1.124, 4.982, 12.713], [10.018, 9.833, 9.41], [6.903, 7.632, 14.623], [8.762, 1.966, 13.737], [8.69, 3.604, 11.556], [7.197, 1.58, 5.61], [7.29, 8.515, 10.904], [3.324, 4.319, 9.372], [6.64, 6.354, 12.193], [8.646, 0.603, 7.602], [4.104, 3.878, 10.741], [1.56, 3.396, 7.196], [2.054, 3.38, 8.742], [3.448, 7.394, 9.643], [10.08, 2.304, 16.326], [2.003, 9.075, 11.562], [2.582, 1.235, 10.733], [2.157, 8.19, 10.22], [7.62, 7.162, 7.908], [9.89, 1.242, 5.367], [4.726, 0.668, 8.692], [5.765, 9.132, 10.815], [2.567, 2.288, 11.948], [8.622, 8.436, 7.905], [10.373, 0.233, 10.675], [7.026, 6.593, 9.329], [3.776, 1.518, 9.686], [3.015, 10.319, 11.388], [9.582, 4.357, 9.149], [0.354, 4.46, 6.917], [0.512, 9.671, 11.715], [4.675, 0.869, 5.432], [4.265, 4.461, 6.601], [9.153, 1.046, 11.282], [3.661, 10.243, 6.037], [2.942, 5.862, 9.689], [8.454, 5.859, 7.324], [2.017, 7.806, 15.468], [5.608, 1.663, 7.769], [2.166, 5.067, 15.564], [6.298, 7.531, 7.021], [3.023, 5.815, 18.071], [6.979, 1.732, 22.528], [10.619, 1.629, 18.878], [5.541, 1.731, 21.002], [1.011, 3.488, 15.324], [10.796, 5.226, 20.998], [6.653, 10.48, 20.715], [9.424, 5.225, 22.466], [4.127, 6.986, 20.523], [10.791, 1.73, 20.999], [5.432, 10.148, 16.667], [5.538, 8.732, 21.008], [4.125, 10.484, 20.52], [8.126, 10.479, 22.1], [9.385, 3.471, 20.515], [1.24, 6.055, 16.94], [8.129, 6.979, 22.1], [8.13, 3.476, 22.098], [8.203, 10.012, 15.77], [10.477, 8.765, 14.176], [4.168, 8.736, 22.48], [3.512, 3.701, 18.371], [6.828, 6.882, 17.606], [9.379, 6.981, 20.516], [4.48, 0.172, 18.392], [9.283, 10.412, 18.48], [1.727, 8.731, 22.527], [1.58, 3.493, 17.705], [2.876, 6.981, 22.105], [6.731, 3.408, 18.015], [6.662, 3.479, 20.707], [3.864, 10.427, 14.209], [4.562, 2.924, 13.381], [9.904, 3.581, 18.1], [1.412, 3.478, 20.707], [6.985, 5.227, 22.528], [8.227, 1.656, 15.59], [5.819, 5.132, 14.408], [7.935, 8.954, 18.145], [2.878, 3.478, 22.101], [2.829, 10.031, 17.282], [10.293, 8.677, 18.998], [1.405, 6.98, 20.714], [5.136, 8.742, 18.914], [1.403, 10.482, 20.714], [8.87, 6.971, 18.441], [2.874, 10.482, 22.104], [9.42, 8.731, 22.47], [10.634, 5.515, 18.802], [6.719, 8.624, 16.493], [4.169, 1.731, 22.476], [4.134, 3.477, 20.519], [4.813, 6.839, 18.257], [6.654, 6.982, 20.717], [1.732, 5.228, 22.527], [10.79, 8.731, 21.0], [5.545, 5.228, 21.003], [10.265, 4.768, 16.422], [8.153, 1.841, 17.942], [9.892, 7.363, 16.726], [9.376, 10.481, 20.513], [4.798, 3.492, 16.835], [2.129, 1.859, 15.57], [6.98, 8.73, 22.53], [6.734, 1.824, 12.063], [3.086, 1.685, 18.535], [1.727, 1.734, 22.529], [5.602, 1.823, 18.883], [1.525, 1.223, 17.279], [7.294, 3.448, 16.088], [4.173, 5.23, 22.472], [9.419, 1.726, 22.473], [2.751, 4.834, 12.735], [9.841, 9.014, 15.809], [10.592, 10.26, 16.935], [4.694, 7.693, 16.387], [5.348, 0.938, 13.255], [5.587, 3.421, 15.109], [3.596, 9.198, 15.648], [6.222, 1.613, 14.899], [5.382, 4.949, 18.889], [0.466, 3.747, 13.481], [8.209, 4.746, 18.405]]}, "run_times": ["melt and quench of 2 cells with the learned potential PET-MAD, 64 runs (155 atoms): 1,915 to 4,981 s each on 4 vCPUs (AMD EPYC, Intel Xeon).", "r²SCAN relaxation, 128 runs (155 atoms): 108 to 999 s each on 16 vCPUs (AMD EPYC, Intel Xeon).", "HSE06 single point, 4 runs (155 atoms): 549 to 798 s each on 16 vCPUs (AMD EPYC, Intel Xeon)."]}